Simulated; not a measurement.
{"formula": "KN3", "space_group": "I4/mcm", "property": "an insulator's onset of absorption, refractive index and limiting solar efficiency", "method": {"name": "an absorption spectrum, starting from the crystal as relaxed in r²SCAN", "program": "dft", "settings": {"gap": "G0W0", "wavelength": 589, "thickness": 500}, "run_in": "r²SCAN", "by_quantity": ["optical gap: r²SCAN with independent particles and G₀W₀'s gap, where absorption reaches 1 per μm", "band gap: G₀W₀ from r²SCAN", "birefringence: r²SCAN with independent particles and G₀W₀'s gap, at 589 nm; in size", "birefringence: r²SCAN with independent particles and G₀W₀'s gap, at long wavelengths; in size", "electronic permittivity: r²SCAN with independent particles and G₀W₀'s gap; a mean over directions", "refractive index: r²SCAN with independent particles and G₀W₀'s gap, at 589 nm; a mean over directions", "refractive index: r²SCAN with independent particles and G₀W₀'s gap, at long wavelengths; a mean over directions"], "in_general": "Direct transitions are summed as independent particles, usually on r²SCAN's bands, and all are moved by one shift, to the chosen method's least direct gap. Excitons, local fields, phonons and spin–orbit coupling are left out. Abbe numbers are typically a quarter too high, and absorption near the edge is often only half the measured. The DFT code gives the shifted dielectric function and the gap's transitions, from few k-points, since it interpolates by k·p theory. Our own scripts work out the absorption, indices, Kane energy and a film's limiting efficiency under NREL's ASTM G173 spectrum.", "caveats": ["A shift to G₀W₀'s gap, with no excitons to draw the absorption back down, tends to make the index and its dispersion too low, most where the gap is wide."]}, "notes": ["Local fields, which are strong in a molecule or a molecular ion, would lower the index most along its bonds, and can halve the birefringence.", "A shift to G₀W₀'s gap, with no excitons to draw the absorption back down, tends to make the index and its dispersion too low, most where the gap is wide. Our tests of the index and the Abbe number were with HSE06's gap."], "structure": {"cell": {"a": 6.101, "c": 7.015}, "sites": [["K", "4a", 0, 0, 0.25], ["N", "4d", 0, 0.5, 0], ["N", "8h", 0.1363, 0.6363, 0]], "relaxed_in": "r²SCAN", "starting_structure": "a measured one from the Crystallography Open Database"}, "values": {"photon_energy_at_which_absorption_reaches_1_per_μm_in_eV": "8.17 (0.34 eV above the gap)", "height_of_the_onset_of_absorption_above_the_band_gap_in_eV": 0.34, "Kane_energy_of_the_transition_across_the_least_direct_gap_in_eV": 0.0, "spread_of_the_onset_of_absorption_between_polarisations_in_eV": 0.39, "absorption_coefficient_at_589_nm_in_per_μm": 0, "limiting_solar_efficiency_of_a_film_500_nm_thick_in_%": 0, "refractive_index_at_589_nm": 1.64, "refractive_index_at_589_nm_if_that_lies_below_the_direct_gap": 1.64, "long-wave_refractive_index_by_independent_particles": 1.62, "electronic_permittivity_by_independent_particles": 2.63, "birefringence_at_589_nm": 0.34, "birefringence_at_589_nm_if_that_lies_below_the_direct_gap": 0.34, "long-wave_birefringence_by_independent_particles": 0.323, "Abbe_number": 52.4, "band_gap_by_G₀W₀_to_which_the_spectrum_is_moved_in_eV": 7.83}, "notes_on_the_results": {"notes": ["Optical spectrum by independent particles, in the DFT code with r²SCAN, without excitons, local fields, phonons or spin–orbit coupling. Every transition is moved up by 3.15 eV, which makes the least direct gap the same as in G₀W₀ from r²SCAN, 7.83 eV. That is also its band gap.", "The transition across r²SCAN's least direct gap, at the zone-boundary point k = (0, 0, 1), is forbidden or nearly so: its Kane energy 2|p|²/m is under 0.01 eV. The first one at that point whose mean Kane energy is 1 eV or more lies 0.36 eV higher.", "Averaged over polarisations, absorption reaches 1 per μm (10⁴ cm⁻¹) at 8.17 eV, which is 0.34 eV above the band gap of 7.83 eV, and 10 per μm at 8.28 eV. At 589 nm (2.10 eV) there is none. Direct absorption that is under 1 per μm, but can still matter in a thick piece, begins at the least direct gap of 7.83 eV.", "Some polarisation reaches 1 per μm at 8.17 eV, and at 8.56 eV all of them do, a spread of 0.39 eV. By axis, it is first reached at 8.17 eV across c and 8.56 eV along c.", "Up to 15 eV, the mean ε₂ has peaks of 13 at 9.1 eV and 1.3 at 13.3 eV.", "With the ions held, the mean permittivity is 2.63 in the static limit, for a long-wave index of 1.62 and a birefringence of 0.323. At 589 nm the mean refractive index is 1.64 (1.74 across c and 1.40 along c), with a birefringence of 0.340. The mean index rises by 0.0122 from 656 to 486 nm, for an Abbe number of 52.4.", "So wide a gap takes little sunlight: a film 500 nm thick would have a limiting efficiency of 0.0%."]}, "run_times": {"this_calculation": ["G₀W₀@r²SCAN quasiparticle energies with their ground state, 5 runs (8 atoms): from 6 s (4 k-points, 320 bands, 100 eV screening cutoff) to 3.6 min (4 k-points, 1,267 bands, 260 eV screening cutoff) on 4 vCPUs, summing to 6.2 min.", "G₀W₀@r²SCAN quasiparticle energies with their ground state (8 atoms, 4 k-points, 2,396 bands, 400 eV screening cutoff): 4.2 min on 16 vCPUs (AMD EPYC).", "r²SCAN single point with band energies (8 atoms, 4×4×4 k-mesh, bands at 5 k-points): 2 s on 4 vCPUs (AMD EPYC).", "r²SCAN single point with independent-particle optics, 2 runs (8 atoms, 5×5×5 k-mesh): 8 s (1 k-point for the optics, 17 empty bands) and 17 s (28 empty bands) on 4 vCPUs (AMD EPYC).", "Together these used 94 vCPU-minutes."]}}